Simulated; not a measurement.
{"material": "amorphous SiO₂/largely crystalline HfO₂ with an oxide layer of 50% Dy and 50% Sm", "family": "dipole layers between amorphous silica and largely crystalline hafnia", "design": {"dopant": "Dy", "codopant": "Sm", "share": 50}, "added_cations_1e14_per_cm2": {"Dy": 3.63, "Sm": 3.63}, "method": "Learned potentials made this structure. NEP89 quenched the two films, and PET-MAD relaxed them, and then, with every mass set to 25 u, melted the middle of the stack at 5000 K, held it at 3200 K for 4.5 ps, cooled it to 1400 K in 9 ps and then to 100 K, and relaxed it. r²SCAN in our DFT code at 500 eV (PAW, Γ point, dipole correction) then relaxed it for up to 12 steps, towards 0.12 eV/Å. Atoms tagged 0 stayed where the potentials put them, and those tagged 2 moved as one body. The undoped stacks' and crystalline oxides' values were calculated beforehand in our DFT code, with the same PAW files. A threshold shift is the vacuum step of a blank, which is the same stack with a layer of HfO₂, less this stack's. The learned potential is poor for open 4f shells, so it melted Y in place of Dy, and only the DFT relaxation tells the two apart. There Dy is trivalent, with its 4f electrons held in the core, so their levels are left out of the gap. The learned potential is poor for open 4f shells, so it melted Y in place of Sm, and only the DFT relaxation tells the two apart. There Sm is trivalent, with its 4f electrons held in the core, so their levels are left out of the gap.", "check_against_measurements": "This method missed its check: for six elements, differences between mean shifts were 0.32 V off, where 0.25 was allowed and predicting no change gives 0.44. That supports a large change's direction, and not its size. The other quantities are unchecked. Measured with Dy alone, in other stacks: about −0.25 V from a 1 nm cap, of which an unknown share reached the interface (Van Elshocht et al., Journal of Vacuum Science and Technology B 27, 209, 2009). No measured shift was compared for Sm.", "limits": "There is no silicon channel, gate metal or fixed charge, and the layer was put at the interface by hand. The potentials have no explicit long-range electrostatics. PET-MAD's energies favour large dipoles more than r²SCAN's do, so it probably exaggerates differences between layers. The slab's free faces can set its gap. The melt's height is fixed by an assumed volume for each oxide, which the added thickness mostly repeats.", "note": "This is one small glass. Its step scatters from glass to glass by 0.6 to 1.2 V, depending on the layer, so only the mean of many is a prediction. A state's shares are as our DFT code divides it among the atoms, and another division would give other shares.", "caution": "Some of these results are doubtful; see the notes after them.", "zero_of_the_shifts": "The blank only adds HfO₂ to HfO₂, which should shift nothing, yet its vacuum step lies 0.26 ± 0.05 V from that of the stack with no layer, for an unknown cause. So the zero of these shifts is unsure by about that much, and those from the blank were mostly more negative than the measured ones.", "threshold_shift_of_all_cells_V": {"mean": -0.524, "standard_error": 0.077, "cells": 128, "mean_from_the_stack_with_no_layer": -0.259}, "r2SCAN": {"vacuum_step_hafnia_less_silica_eV": -1.647, "slab_gap_eV": 3.81, "highest_filled_state_shares": {"O": 0.94, "Si": 0.01, "Hf": 0.01, "Sm": 0.01, "Dy": 0.04}, "lowest_empty_state_shares": {"O": 0.43, "Si": 0.0, "Hf": 0.56, "Sm": 0.0, "Dy": 0.0}, "threshold_shift_V": 0.557, "largest_force_left_eV_per_angstrom": 0.757, "dopants": {"Dy": {"effective_coordination_number": 3.97, "oxygen_bond_angstrom": 2.188, "share_of_its_oxygens_on_Si": 0.29, "share_of_its_oxygens_on_Hf": 0.57}, "Sm": {"effective_coordination_number": 5.23, "oxygen_bond_angstrom": 2.315, "share_of_its_oxygens_on_Si": 0.37, "share_of_its_oxygens_on_Hf": 0.63}}, "Si_O_Si_bridges": 42, "oxygens_on_one_Si": 12, "O_O_bonds": 0}, "structure_from_the_learned_potentials": {"cell_angstrom": [10.5, 10.5, 29.0], "elements": "O O O Si O O Si Si O O O O O O Si O O Si Si O O O Si O O Si Si Si Si O O O Si Si O O O O O O O O O Si O Si O O O O O O Si Si Si O Si O Si O Si O O Si O Si Si O O O O O O O Hf Hf O O O Hf O O O Hf O Hf Hf O O O O Hf O Hf O O Hf O Hf O Hf O O Hf O Hf O O O O O O Hf O O O O Hf Hf Hf O O O O O Hf O Hf O O O Hf Hf Hf O O Hf O Hf O O O O O O O O O O O Sm Sm O Sm Sm Dy O Dy O Dy O O O Dy", "tags": "01010100010011000111100111110000001010000111001100110011100000001111001121211112211112222111111121111222212212222111221122211112121121122122112111111111111111111111", "positions_angstrom": [[1.491, 1.993, 8.633], [2.525, 3.928, 10.35], [9.067, 2.102, 5.128], [5.364, 9.275, 11.362], [9.126, 8.83, 7.285], [2.333, 4.307, 13.134], [10.117, 4.784, 8.009], [3.852, 3.66, 6.296], [1.049, 8.034, 7.352], [4.599, 8.171, 12.293], [8.272, 7.332, 5.285], [5.706, 0.946, 7.854], [7.204, 2.247, 9.464], [0.227, 10.253, 8.563], [5.2, 6.271, 6.911], [8.322, 10.027, 5.09], [3.523, 3.583, 7.856], [0.532, 0.995, 9.505], [3.252, 4.249, 11.804], [3.921, 5.725, 11.711], [6.922, 9.195, 11.934], [2.605, 4.09, 5.384], [10.39, 8.672, 8.288], [1.214, 0.515, 10.873], [10.422, 5.282, 12.142], [8.317, 2.353, 10.636], [8.088, 10.216, 11.282], [9.221, 5.113, 11.048], [1.323, 4.971, 5.759], [8.034, 4.657, 5.481], [4.728, 7.453, 5.905], [4.507, 6.543, 8.358], [7.152, 0.854, 8.606], [3.943, 8.838, 6.201], [2.994, 7.675, 10.19], [4.949, 4.838, 6.207], [9.937, 4.838, 9.601], [9.481, 3.463, 7.305], [6.614, 1.457, 5.409], [8.233, 0.871, 7.386], [0.058, 4.29, 5.019], [7.612, 10.216, 9.698], [4.289, 2.985, 12.02], [4.054, 7.969, 9.01], [1.112, 4.947, 7.387], [1.286, 8.006, 5.739], [9.715, 1.861, 9.989], [3.604, 1.638, 9.988], [4.82, 10.1, 5.774], [6.773, 6.34, 7.172], [8.403, 6.481, 11.318], [10.269, 7.881, 9.646], [9.26, 3.594, 5.688], [5.319, 1.043, 6.264], [2.803, 2.829, 9.145], [1.996, 7.523, 12.57], [3.786, 1.474, 11.603], [9.29, 6.03, 7.37], [9.034, 8.709, 5.66], [0.013, 8.662, 5.011], [8.076, 6.075, 6.288], [2.578, 8.879, 5.351], [1.52, 6.485, 5.262], [8.101, 0.973, 5.764], [9.52, 7.534, 13.778], [3.307, 7.232, 11.745], [9.511, 7.053, 15.351], [0.013, 7.749, 16.405], [3.565, 8.89, 7.78], [4.25, 2.17, 5.868], [5.219, 8.828, 9.822], [7.89, 1.259, 11.798], [6.852, 5.403, 23.282], [0.022, 2.538, 13.021], [4.14, 5.64, 23.382], [3.773, 9.128, 19.469], [6.502, 5.383, 13.708], [2.363, 9.111, 18.076], [3.025, 5.402, 17.782], [4.256, 1.737, 23.422], [8.164, 0.288, 23.424], [9.806, 3.318, 18.991], [8.067, 4.837, 17.712], [9.272, 8.712, 19.696], [2.776, 0.994, 12.855], [6.921, 7.33, 22.596], [1.357, 3.596, 21.813], [5.218, 7.353, 23.815], [10.437, 3.52, 23.402], [0.274, 1.852, 21.236], [9.812, 5.398, 15.236], [9.128, 5.384, 19.545], [10.498, 10.293, 19.354], [9.216, 1.458, 19.243], [8.22, 1.293, 21.039], [5.076, 0.377, 19.782], [9.514, 9.11, 23.218], [3.043, 7.178, 19.984], [3.885, 5.401, 19.612], [8.274, 7.204, 18.874], [6.43, 3.757, 18.382], [7.98, 8.088, 23.989], [8.267, 6.213, 21.451], [9.13, 5.14, 22.976], [5.647, 1.986, 21.989], [0.642, 0.736, 12.807], [2.67, 2.146, 22.34], [4.85, 5.427, 21.568], [7.887, 7.305, 15.638], [2.285, 5.052, 22.819], [2.934, 0.029, 23.582], [8.439, 9.044, 21.507], [6.342, 3.908, 21.834], [2.342, 2.346, 18.078], [3.181, 9.38, 21.389], [2.606, 3.85, 20.247], [10.213, 6.8, 23.462], [4.129, 8.967, 23.052], [9.892, 3.836, 16.91], [6.202, 0.285, 17.977], [4.587, 3.687, 23.897], [5.448, 0.048, 23.542], [7.975, 3.327, 22.88], [8.009, 10.042, 18.619], [2.453, 0.522, 19.809], [1.551, 0.522, 17.762], [7.556, 4.097, 20.228], [9.341, 1.832, 22.759], [7.499, 1.963, 18.211], [0.162, 0.382, 23.369], [8.542, 2.885, 15.562], [3.747, 2.096, 19.506], [6.784, 0.147, 21.916], [0.508, 4.235, 13.831], [0.037, 5.417, 18.038], [2.833, 7.38, 23.278], [1.643, 0.25, 21.848], [4.576, 2.622, 14.878], [1.249, 6.857, 22.07], [5.754, 8.801, 21.649], [0.004, 5.094, 21.34], [5.686, 5.769, 18.936], [0.791, 8.826, 22.185], [0.217, 7.308, 20.011], [4.924, 2.128, 17.829], [4.934, 0.293, 11.77], [6.362, 0.281, 15.953], [10.247, 0.086, 14.413], [5.607, 4.499, 16.647], [5.36, 8.828, 18.13], [1.425, 7.011, 17.974], [10.487, 7.679, 11.75], [10.204, 1.374, 17.274], [4.262, 0.614, 14.802], [3.312, 3.528, 16.467], [8.764, 0.746, 15.734], [2.669, 0.584, 16.116], [7.389, 7.112, 13.21], [8.307, 3.799, 11.327], [6.673, 6.941, 17.454], [9.528, 9.764, 11.801], [5.111, 3.519, 19.985], [1.116, 3.645, 15.74], [6.507, 3.714, 14.868]]}, "structure_after_r2SCAN": {"cell_angstrom": [10.5, 10.5, 29.0], "elements": "O O O Si O O Si Si O O O O O O Si O O Si Si O O O Si O O Si Si Si Si O O O Si Si O O O O O O O O O Si O Si O O O O O O Si Si Si O Si O Si O Si O O Si O Si Si O O O O O O O Hf Hf O O O Hf O O O Hf O Hf Hf O O O O Hf O Hf O O Hf O Hf O Hf O O Hf O Hf O O O O O O Hf O O O O Hf Hf Hf O O O O O Hf O Hf O O O Hf Hf Hf O O Hf O Hf O O O O O O O O O O O Sm Sm O Sm Sm Dy O Dy O Dy O O O Dy", "tags": "01010100010011000111100111110000001010000111001100110011100000001111001121211112211112222111111121111222212212222111221122211112121121122122112111111111111111111111", "positions_angstrom": [[1.491, 1.993, 8.633], [2.609, 3.869, 10.368], [9.067, 2.102, 5.128], [5.52, 9.197, 11.206], [9.126, 8.83, 7.285], [2.694, 4.115, 13.139], [10.117, 4.784, 8.009], [3.852, 3.66, 6.296], [1.049, 8.034, 7.352], [4.722, 8.18, 12.244], [8.272, 7.332, 5.285], [5.706, 0.946, 7.854], [7.28, 2.247, 9.462], [0.221, 10.269, 8.395], [5.2, 6.271, 6.911], [8.322, 10.027, 5.09], [3.523, 3.583, 7.856], [0.573, 0.907, 9.425], [3.495, 4.203, 11.72], [4.051, 5.725, 11.604], [7.018, 9.118, 11.882], [2.605, 4.09, 5.384], [10.39, 8.672, 8.288], [1.308, 0.211, 10.669], [10.644, 5.284, 12.005], [8.401, 2.328, 10.635], [8.113, 10.217, 11.246], [9.347, 5.08, 11.043], [1.323, 4.971, 5.759], [8.034, 4.657, 5.481], [4.728, 7.453, 5.905], [4.507, 6.543, 8.358], [7.152, 0.854, 8.606], [3.943, 8.838, 6.201], [3.023, 7.726, 10.22], [4.949, 4.838, 6.207], [9.966, 4.779, 9.58], [9.481, 3.463, 7.305], [6.614, 1.457, 5.409], [8.233, 0.871, 7.386], [0.058, 4.29, 5.019], [7.573, 10.202, 9.688], [4.628, 3.002, 11.786], [4.046, 7.951, 8.985], [1.112, 4.947, 7.387], [1.286, 8.006, 5.739], [9.769, 1.738, 10.012], [3.707, 1.619, 9.858], [4.82, 10.1, 5.774], [6.773, 6.34, 7.172], [8.504, 6.411, 11.336], [10.272, 7.924, 9.663], [9.26, 3.594, 5.688], [5.319, 1.043, 6.264], [2.828, 2.802, 9.117], [2.199, 7.462, 12.702], [4.023, 1.495, 11.448], [9.29, 6.03, 7.37], [9.034, 8.709, 5.66], [0.013, 8.662, 5.011], [8.076, 6.075, 6.288], [2.578, 8.879, 5.351], [1.52, 6.485, 5.262], [8.101, 0.973, 5.764], [9.463, 7.607, 13.781], [3.409, 7.207, 11.732], [9.489, 6.718, 15.178], [-0.32, 7.422, 16.496], [3.565, 8.89, 7.78], [4.25, 2.17, 5.868], [5.326, 8.688, 9.716], [7.852, 1.256, 11.787], [6.732, 4.375, 22.522], [0.125, 2.47, 12.598], [4.02, 4.612, 22.621], [3.798, 8.193, 18.73], [6.493, 5.065, 13.418], [2.486, 8.205, 17.219], [3.123, 4.383, 16.998], [4.136, 0.71, 22.661], [8.044, -0.739, 22.663], [9.854, 2.32, 18.413], [8.131, 3.801, 17.037], [9.284, 7.679, 18.89], [2.901, 1.063, 12.55], [6.801, 6.303, 21.835], [1.238, 2.568, 21.052], [5.098, 6.325, 23.054], [10.317, 2.493, 22.641], [0.156, 0.848, 20.485], [10.18, 5.233, 14.843], [9.027, 4.407, 18.882], [10.543, 9.295, 18.905], [9.295, 0.418, 18.652], [8.099, 0.293, 20.302], [5.164, -0.635, 19.093], [9.394, 8.083, 22.456], [3.1, 6.207, 19.101], [3.864, 4.354, 18.852], [8.133, 6.188, 18.221], [6.479, 2.706, 17.637], [7.86, 7.061, 23.228], [8.147, 5.185, 20.69], [9.01, 4.112, 22.215], [5.527, 0.959, 21.228], [0.864, 0.698, 12.543], [2.55, 1.119, 21.579], [4.73, 4.399, 20.806], [7.859, 6.569, 15.286], [2.166, 4.025, 22.058], [2.814, -0.998, 22.82], [8.319, 8.016, 20.746], [6.222, 2.881, 21.073], [2.409, 1.402, 17.297], [3.048, 8.351, 20.621], [2.567, 2.828, 19.512], [10.093, 5.772, 22.701], [4.009, 7.939, 22.291], [9.953, 2.812, 16.448], [6.315, -0.707, 17.287], [4.467, 2.66, 23.136], [5.328, -0.98, 22.781], [7.855, 2.299, 22.12], [8.087, 9.098, 17.974], [2.511, -0.487, 18.98], [1.664, -0.408, 16.886], [7.519, 3.035, 19.508], [9.221, 0.804, 21.998], [7.624, 0.962, 17.429], [0.042, -0.645, 22.608], [8.662, 2.102, 14.928], [3.745, 1.098, 18.752], [6.664, -0.881, 21.155], [0.742, 4.044, 13.559], [0.039, 4.468, 17.479], [2.713, 6.353, 22.517], [1.523, -0.777, 21.088], [5.119, 1.635, 14.138], [1.129, 5.83, 21.309], [5.634, 7.774, 20.888], [-0.106, 4.081, 20.609], [5.709, 4.668, 18.297], [0.671, 7.799, 21.424], [0.226, 6.296, 19.34], [5.018, 1.063, 17.089], [5.068, 0.209, 11.543], [6.579, -0.848, 15.293], [10.753, -0.31, 14.072], [5.726, 3.548, 15.914], [5.387, 7.862, 17.398], [1.498, 6.055, 17.308], [10.621, 7.747, 11.821], [10.266, 0.446, 16.691], [4.612, -0.393, 14.14], [3.467, 2.535, 15.574], [8.86, -0.044, 15.088], [2.872, -0.159, 15.347], [7.322, 6.877, 13.112], [8.426, 3.76, 11.361], [6.486, 5.942, 16.826], [9.557, 9.831, 11.736], [5.097, 2.492, 19.222], [1.122, 2.911, 15.209], [6.754, 3.076, 14.05]]}, "notes_on_the_results": {"known_limit": "Where our DFT code holds a lanthanide's 4f shell in the core, it uses pslibrary's PAW files with an added f projector. That projector was set by agreement with VASP, so a repeat in VASP isn't wholly independent. "}, "run_times": ["melt and quench of 2 cells with the learned potential PET-MAD, 64 runs (164 atoms): 3,714 to 6,602 s each on 4 vCPUs (AMD EPYC).", "r²SCAN relaxation in our DFT code, 128 runs (164 atoms): 125 to 1,239 s each on 16 vCPUs (AMD EPYC, Intel Xeon).", "HSE06 single point in our DFT code, 4 runs (164 atoms): 522 to 854 s each on 16 vCPUs (AMD EPYC, Intel Xeon)."]}